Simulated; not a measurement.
{"property": "adsorption energy", "adsorbate": "HCOOH", "adsorbate_name": "formic acid", "adsorbate_formula": "CH2O2", "surface": "θ-TaN(0001), with a full layer of NH in the places of the next N", "series": ["Adsorption of HCOOH on NHx-ended nitrides, changing the nitride"], "definition": "The energy of the slab with one adsorbate, less those of the relaxed clean slab and the free adsorbate, so that a negative one means binding. It has no zero-point, thermal or spin–orbit term.", "method": "Plane-wave PAW DFT, with a dipole correction and Gaussian smearing of 0.2 eV, extrapolated to none. r²SCAN+rVV10 relaxed the slabs at a cutoff of 570 eV with a shifted 2×2 mesh, and their energies are single points with a shifted 3×3 mesh. rev-vdW-DF2 and vdW-DF2 each relaxed the lowest structure and its references again, with no search of its own (so a looser form may be lower in it) and with the slab scaled to its own lattice, at 510 eV (570 for vdW-DF2). The free adsorbate is in a box, at Γ with 0.01 eV of smearing. The DFT code's cutoffs are the middle of a smooth edge, and its single points have its search for lower electronic states. The slab's runs have no spin.", "slab": "The slab was cut from the bulk crystal, with 7 atomic layers, and Ta outermost on both sides. The lowest 3 are held at the bulk's places. Its cell has 48 Ta, 48 N and 12 H, and one adsorbate on one side, which is 1.12 per nm².", "search": "The learned potential PET-MAD with D3 and another learned potential proposed poses from 208 starts and 48 further moves. DFT took a few steps in 10 trials, and went on to relax 5. The search was for the whole molecule, and didn't look for its reactions, whose products may lie much lower. Starts were put in contact, so a barrier may lie between the gas and a structure here.", "known_errors": "This sort of face wasn't checked against measurements. On others r²SCAN+rVV10 mostly bound small adsorbates too strongly, with mean errors of 23% for atoms, radicals and CO on bare metals, 31% for other molecules there and 41% on bare conducting compounds. Against the RPA on its own structures, on Cu, Ru, Mo and TiN, r²SCAN+rVV10 bound molecules more strongly by 0.42 eV on average (44%, in 38 cases), and atoms and radicals by 0.45 eV (12%, in 17). rev-vdW-DF2 did so by 21% and 13%. In 70 random cases, two searches that were at least as thorough as this one differed by over 0.05 eV in five (by up to 1.2 eV, or about 50%), and in a sixth only one of them found a minimum with the molecule whole. So a lower structure is missed in a few per cent or more. In 25 cases, 1.3 to 2 times the area moved the energy by 0.02 eV on average (1%), and 0.19 at most. On ten metallic faces two more held layers moved CO's and O's energies by 0.06 eV on average (2%), and by 0.13 at most.", "notes": ["θ-TaN has the structure of WC, and isn't the usual hexagonal phase, ε. Barrier films are mostly cubic or amorphous. The full, ordered layer is an idealised ending."], "adsorption_energy_eV": {"r²SCAN+rVV10": -0.54, "rev-vdW-DF2": -0.44, "vdW-DF2": -0.37}, "agreement": "The 3 functionals agree on the sign. They span 0.17 eV, or 31% of r²SCAN+rVV10's value.", "log10_of_the_desorption_rate_per_s": {"about": "Only an estimate, which takes the binding energy for the barrier. Its prefactor of 1e16 per second is assumed, and could be off by two or three powers of ten. Each 0.1 eV of error in the energy is about another, and r²SCAN+rVV10 mostly binds too strongly, so the true rate is probably higher, and may lie outside the range. A reaction may come first.", "150 °C": {"r²SCAN+rVV10": 10, "range_over_the_functionals": [10, 12]}, "300 °C": {"r²SCAN+rVV10": 11, "range_over_the_functionals": [11, 13]}}, "in_r²SCAN+rVV10": {"geometry": {"about": "A bond here is a distance within 0.4 Å of the sum of two covalent radii, or 0.3 Å with H.", "binding": "No atom of it is within bonding distance of the surface. It donates 1 hydrogen bond and accepts 1 hydrogen bond.", "hydrogen_bonds_ang": [{"surface N–H···O": 2.06}, {"adsorbate O–H···N": 2.06}], "height_of_its_lowest_O_over_the_outermost_N_ang": 2.52, "its_most_changed_bonds_free_and_adsorbed_ang": {"O–H": [[0.97, 0.995]], "C–O": [[1.343, 1.327], [1.197, 1.207]], "C–H": [[1.098, 1.1]]}, "largest_move_in_the_slab_but_for_H_ang": {"N": 0.03}, "shortest_distance_to_its_periodic_images_ang": 8.03}, "parts_of_the_energy_eV": {"straining_the_slab": 0.12, "straining_the_adsorbate": 0.04, "joining_the_two_in_those_shapes": -0.7}, "rVV10's_term_within_the_whole_eV": -0.19, "bader_charges_e": {"net_on_the_adsorbate's_atoms": -0.05, "at_its_closest_bonds_before_and_after": {"surface H (which had bonds to 1 N)": [0.35, 0.41], "adsorbate O (which had bonds to 1 C)": [-1.21, -1.23], "adsorbate H (which had bonds to 1 O)": [0.59, 0.62], "surface N (which had bonds to 1 H and 3 Ta)": [-1.43, -1.49]}}, "dipole_of_the_free_adsorbate_debye": 1.55, "work_function_clean_and_covered_eV": [2.97, 3.21], "d_band_centre_of_the_clean_site_from_the_fermi_level_eV": {"Ta": 2.13}, "vibrations": {"about": "Harmonic and unscaled. The slab is fixed. Modes against the surface are rough, and those under 100 cm⁻¹ aren't listed.", "free_per_cm": [3706, 3030, 1809, 1400, 1300, 1117, 1044, 693, 631], "adsorbed_per_cm": [3211, 3006, 1755, 1409, 1336, 1175, 1054, 849, 678, 184, 171, 112], "change_of_zero_point_energy_on_adsorption_eV": 0.02}, "other_relaxed_structures": [{"binding": "No atom of it is within bonding distance of the surface. It accepts 1 hydrogen bond.", "energy_from_the_same_zero_eV": -0.26}], "structure": {"about": "In Å, from the slab's nearest atom, with z along the outward normal.", "cell_ang": [[10.15, 0.0, 0.0], [-5.075, 8.79, 0.0], [0.0, 0.0, 28.0]], "adsorbate": ["O -0.91 -1.77 1.55", "C -0.65 -0.75 2.35", "O -0.29 0.35 2.01", "H -0.78 -1.52 0.60", "H -0.80 -1.04 3.40"], "nearest_atoms_of_the_slab": ["H 0.00 0.00 0.00", "N -0.11 -0.33 -0.95", "H -0.08 -3.42 0.05", "H -2.79 -1.85 0.05", "N -0.12 -3.30 -0.96", "N -2.68 -1.82 -0.96", "Ta -0.97 -1.82 -2.17", "H -0.13 2.54 0.04", "H -2.62 1.13 0.04", "H 2.43 -1.80 0.04", "H 2.40 1.11 0.04", "N 2.43 -1.82 -0.97", "N -2.66 1.12 -0.97", "N -0.13 2.57 -0.97", "H -2.67 -4.76 0.04", "Ta 1.57 -0.37 -2.21", "Ta -0.98 1.10 -2.22"]}}, "as_the_other_functionals_relaxed_it": {"rev-vdW-DF2": {"lattice_longer_by_percent": 0.3, "distance_from_its_H_to_Ta_ang": 2.81}, "vdW-DF2": {"lattice_longer_by_percent": 2.7, "binding": "No atom of it is within bonding distance of the surface. It accepts 1 hydrogen bond.", "distance_from_its_H_to_Ta_ang": 3.03}}, "orbital_levels_from_the_vacuum_eV": {"about": "An empty level within 1.2 eV of the vacuum is left out.", "r²SCAN+rVV10": {"free_adsorbate": {"highest_filled": -7.23}}}, "runs_below": "They are those on the slab with its adsorbate, and any that ran out of memory. The references' had like inputs, and are left out with their warnings. The first steps were stopped after six on purpose, which the DFT code can call a failure.", "run_times": ["relaxations with a learned potential, and not DFT (113 atoms): 21 s on one shared H100.", "search for poses with the learned potential PET-MAD-S 1.6.0 and D3 (113 atoms): 1,020 s on 16 vCPUs (AMD EPYC).", "r²SCAN+rVV10 first steps from several poses in the DFT code, 3 runs (113 atoms): 1,229 to 1,944 s each on 8 vCPUs (AMD EPYC, Intel Xeon).", "r²SCAN+rVV10 relaxation, 5 runs (113 atoms): 202 to 476 s each on 8 vCPUs (AMD EPYC, Intel Xeon).", "r²SCAN+rVV10 forces at displaced structures, for vibrations, in the DFT code (113 atoms): 4,762 s on 8 vCPUs (Intel Xeon).", "run in the DFT code that needed more memory, 2 runs: 715 to 1,082 s each on 8 vCPUs (AMD EPYC).", "r²SCAN+rVV10 single point (113 atoms): 1,011 s on 16 vCPUs (AMD EPYC).", "r²SCAN+rVV10 single point, 3 runs (113 atoms): 606 to 1,783 s each on 8 vCPUs (AMD EPYC, Intel Xeon).", "rev-vdW-DF2 relaxation (113 atoms): 823 s on 8 vCPUs (Intel Xeon).", "rev-vdW-DF2 single point (113 atoms): 433 s on 8 vCPUs (Intel Xeon).", "vdW-DF2 relaxation (113 atoms): 442 s on 8 vCPUs (AMD EPYC).", "vdW-DF2 single point (113 atoms): 359 s on 8 vCPUs (Intel Xeon)."]}